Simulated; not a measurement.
{"formula": "SrMgZn2Ge2", "space_group": "P-3m1", "property": "relaxed structure and formation energy", "method": {"name": "r²SCAN", "program": "dft", "known_error": "On alloys and other crystals with few anions or none in our tests, it missed measured formation enthalpies by 0.05 eV per atom and volumes by 1.5% on average. Its competing phases and elements may have used any of our builds. Put on one zero, their energies agreed within 0.13 meV per atom in nine of ten, but about one magnetic run in fifty ended in another state."}, "notes": ["A learned potential took the relaxation's first steps, and DFT finished it. No distortion of lower symmetry was looked for, except any that an order of spins or orbitals brings, so the crystal may be unstable against one.", "The hull is built from a list of measured and predicted phases of these elements, in the same method. Most of those were relaxed by a learned potential and then loosely by DFT, which in a few left the potential's cell as it was.", "The states at the Fermi level are averaged over about 0.1 eV.", "Our list of phases has no other structure of this formula, so none was compared."], "structure": {"cell": {"a": 4.271, "c": 7.896}, "sites": [["Sr", "1a", 0, 0, 0], ["Mg", "1b", 0, 0, 0.5], ["Zn", "2d", "1/3", "2/3", 0.3124], ["Ge", "2d", "1/3", "2/3", 0.7319]], "relaxed_in": "r²SCAN", "before_relaxation": {"source": "a calculated one from the Alexandria database", "space_group": "P-3m1", "cell": {"a": 4.375, "c": 7.651}, "sites": [["Sr", "1a", 0, 0, 0], ["Mg", "1b", 0, 0, 0.5], ["Zn", "2d", "1/3", "2/3", 0.3211], ["Ge", "2d", "1/3", "2/3", 0.729]]}}, "values": {"formation_energy_eV_per_atom": -0.386, "energy_above_hull_meV_per_atom": 43, "cohesive_energy_eV_per_atom": 2.75, "band_gap_eV": 0.0, "states_at_fermi_level_per_eV_per_atom": 0.12, "unenhanced_sommerfeld_coefficient_mJ_per_K2_per_mol_of_atoms": 0.28, "density_g_per_cm3": 5.17, "volume_Å3_per_atom": 20.79, "magnetic_order": "none", "dimensions_of_bonding": 3, "is_polar": false, "nearest_neighbours_Å": {"Zn–Ge": 2.49, "Mg–Zn": 2.88, "Sr–Ge": 3.25}, "neighbours": {"Sr": "6 Ge at 3.25 Å and 6 Zn at 3.49 Å", "Mg": "6 Zn at 2.88 Å and 6 Ge at 3.07 Å", "Zn": "3 Ge at 2.49 Å, 3 Mg at 2.88 Å and 3 Sr at 3.49 Å [1 more Ge at 3.31 Å]", "Ge": "3 Zn at 2.49 Å, 3 Mg at 3.07 Å and 3 Sr at 3.25 Å"}, "shortest_distances_of_other_pairs_Å": {"Zn–Zn": 3.85, "Sr–Mg": 3.95}, "lowest_mixture_of_other_formulas": [{"formula": "SrZn2Ge2", "space_group": "I4/mmm", "share_of_atoms": 0.449, "formation_energy_eV_per_atom": -0.42, "structure_is_from": "the Materials Project"}, {"formula": "Mg2Ge", "space_group": "Fm-3m", "share_of_atoms": 0.25, "formation_energy_eV_per_atom": -0.351, "structure_is_from": "the Materials Project"}, {"formula": "SrZnGe", "space_group": "P6_3/mmc", "share_of_atoms": 0.211, "formation_energy_eV_per_atom": -0.63, "structure_is_by_analogy": true}, {"formula": "Sr4Zn51", "space_group": "R-3", "share_of_atoms": 0.09, "formation_energy_eV_per_atom": -0.219, "structure_is_from": "the Materials Project"}], "energy_above_that_mixture_meV_per_atom": 43}, "notes_on_the_results": {"notes": ["The formation energy is relative to fcc Sr (ferromagnetic in r²SCAN, unlike the real metal; the moments lower that metal by about 8 meV per Sr atom), hcp Mg, hcp Zn and diamond Ge.", "No lower state came from starting with parallel spins.", "It has no gap, as the valence and conduction bands overlap, by at least 0.44 eV."]}, "run_times": {"relaxation_and_ground_state": ["The learned potential PET-MAD, first guess at the structure, which DFT may not use (6 atoms): 14 s on 4 vCPUs (AMD EPYC).", "r²SCAN single point, 5 runs (6 atoms): from 7 s (320 k-points, light settings) to 13 s (972 k-points) on 4 vCPUs (AMD EPYC), summing to 47 s.", "r²SCAN relaxation (6 atoms, 375 k-points, 6 steps): 17 s on 4 vCPUs (AMD EPYC).", "r²SCAN single point with band energies, 2 runs (6 atoms, 405 k-points): 12 s (bands at 45 k-points) and 16 s (bands at 202 k-points) on 4 vCPUs (AMD EPYC).", "r²SCAN single point with band energies (6 atoms, 405 k-points, bands at 717 k-points): 10 s on 16 vCPUs (AMD EPYC).", "Together these used 9.7 vCPU-minutes."]}}